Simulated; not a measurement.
{"formula": "La5NiFe4O15", "space_group": "C2/m", "property": "relaxed structure and formation energy", "method": {"name": "r²SCAN+U (U = 2.4 eV on Ni and 2.5 eV on Fe)", "program": "dft", "known_error": "On oxides and halides with a U in our tests, it missed measured formation enthalpies by 0.03 eV per atom and volumes by 1% on average. Its competing phases and elements may have used any of our builds. Put on one zero, their energies agreed within 0.13 meV per atom in nine of ten, but about one magnetic run in fifty ended in another state."}, "notes": ["A learned potential took the relaxation's first steps, and DFT finished it. No distortion of lower symmetry was looked for, except any that an order of spins or orbitals brings, so the crystal may be unstable against one.", "The hull is built from a list of measured and predicted phases of these elements, in the same method. Most of those were relaxed by a learned potential and then loosely by DFT, which in a few left the potential's cell as it was.", "The energies of the metals with a U, and of O₂, F₂ and Cl₂, each have a shift that is fitted to measured formation enthalpies.", "The states at the Fermi level are averaged over about 0.1 eV.", "A label such as La1 counts that element's sites, in the structure's order.", "The formation energy is relative to double hcp La, Ni's fitted energy, Fe's fitted energy and O₂'s fitted energy.", "Our list of phases has no other structure of this formula, so none was compared.", "The relaxed crystal is itself among the listed phases, one from the Materials Project.", "r²SCAN+U can choose the wrong magnetic order, or give one to a crystal that really has none."], "caution": "Some of these results are doubtful; see the notes after them.", "structure": {"cell": {"a": 39.487, "b": 5.511, "c": 5.582, "beta": 98.27}, "sites": [["La", "4i", 0.0505, 0, 0.5428], ["La", "4i", 0.1513, 0, 0.6604], ["La", "4i", 0.2499, 0, 0.7446], ["La", "4i", 0.3486, 0, 0.8528], ["La", "4i", 0.4495, 0, 0.94], ["Ni", "4i", 0.2997, 0, 0.2997], ["Fe", "2a", 0, 0, 0], ["Fe", "2d", 0, 0.5, 0.5], ["Fe", "4i", 0.1005, 0, 0.1007], ["Fe", "4i", 0.2005, 0, 0.2029], ["Fe", "4i", 0.3993, 0, 0.3962], ["O", "4i", 0.0503, 0, 0.9687], ["O", "4i", 0.1509, 0, 0.232], ["O", "4i", 0.2503, 0, 0.1762], ["O", "4i", 0.3492, 0, 0.4273], ["O", "4i", 0.4495, 0, 0.3662], ["O", "8j", 0.0092, 0.2501, 0.2595], ["O", "8j", 0.0916, 0.25, 0.3433], ["O", "8j", 0.1097, 0.2498, 0.8615], ["O", "8j", 0.1925, 0.2467, 0.948], ["O", "8j", 0.2087, 0.2474, 0.4549]], "relaxed_in": "r²SCAN+U (U = 2.4 eV on Ni and 2.5 eV on Fe)", "before_relaxation": {"source": "a calculated one from the Materials Project", "space_group": "C2/m", "cell": {"a": 40.003, "b": 5.564, "c": 5.625, "beta": 98.08}, "sites": [["La", "4i", 0.0504, 0, 0.5405], ["La", "4i", 0.1517, 0, 0.6622], ["La", "4i", 0.2499, 0, 0.74], ["La", "4i", 0.3484, 0, 0.8568], ["La", "4i", 0.4496, 0, 0.9398], ["Ni", "4i", 0.2999, 0, 0.3], ["Fe", "2a", 0, 0, 0], ["Fe", "2d", 0, 0.5, 0.5], ["Fe", "4i", 0.1004, 0, 0.1], ["Fe", "4i", 0.2007, 0, 0.2003], ["Fe", "4i", 0.3993, 0, 0.3992], ["O", "4i", 0.05, 0, 0.9623], ["O", "4i", 0.15, 0, 0.2367], ["O", "4i", 0.2496, 0, 0.1644], ["O", "4i", 0.3505, 0, 0.4364], ["O", "4i", 0.4499, 0, 0.3628], ["O", "8j", 0.0099, 0.2501, 0.26], ["O", "8j", 0.09, 0.2499, 0.3397], ["O", "8j", 0.1099, 0.2496, 0.8601], ["O", "8j", 0.1908, 0.2473, 0.9444], ["O", "8j", 0.2092, 0.248, 0.4552]]}}, "values": {"formation_energy_eV_per_atom": -2.764, "energy_above_hull_meV_per_atom": 10, "band_gap_eV": 0.0, "states_at_fermi_level_per_eV_per_atom": 0.05, "unenhanced_sommerfeld_coefficient_mJ_per_K2_per_mol_of_atoms": 0.12, "density_g_per_cm3": 6.72, "volume_Å3_per_atom": 12.02, "magnetic_order": "ferrimagnetic", "kind_of_order_is_decided_in_this_method": true, "net_moment_μB_per_formula_unit": 6.0, "dimensions_of_bonding": 3, "is_polar": false, "nearest_neighbours_Å": {"Fe–O": 1.95, "Ni–O": 1.97, "La–O": 2.38}, "neighbours": {"La1, La2, La3, La4 and La5": "11 O at 2.38 to 3.07 Å [1 more O at 3.17 to 3.20 Å]", "Ni": "6 O at 1.97 to 2.02 Å [NiO₆ octahedron]", "Fe1, Fe2, Fe3 and Fe5": "6 O at 1.99 to 2.03 Å [FeO₆ octahedron]", "Fe4": "6 O (2 at 1.95, 2 at 1.96 and 2 at 1.99 Å) [FeO₆ octahedron]", "O1, O2 and O5": "2 Fe at 1.99 to 2.03 Å (154° apart) and 3 La (1 at 2.38 to 2.39 and 2 at 2.80 Å)", "O3 and O4": "1 Ni at 1.97 to 1.98 Å, 1 Fe at 1.99 to 2.01 Å (Ni–O–Fe 154 to 156°) and 3 La (1 at 2.38 to 2.41 and 2 at 2.79 to 2.80 Å)", "O6, O7 and O8": "2 Fe at 1.99 to 2.00 Å (159 to 160° apart) and 4 La (2 at 2.51 to 2.53 and 2 at 3.06 to 3.07 Å)", "O9 and O10": "1 Fe at 1.95 to 1.96 Å, 1 Ni at 2.01 to 2.02 Å (Fe–O–Ni 161 to 162°) and 4 La (2 at 2.51 to 2.52 and 2 at 2.98 to 3.01 Å)"}, "shortest_distances_of_other_pairs_Å": {"La–Fe": 3.35, "La–Ni": 3.35, "La–La": 3.85, "Ni–Fe": 3.87, "Fe–Fe": 3.91}, "lowest_mixture_of_other_formulas": [{"formula": "LaFeO3", "space_group": "Pnma", "share_of_atoms": 0.8, "formation_energy_eV_per_atom": -2.848, "structure_is_from": "the Materials Project"}, {"formula": "LaNiO3", "space_group": "R-3c", "share_of_atoms": 0.2, "formation_energy_eV_per_atom": -2.478, "structure_is_from": "the Materials Project"}], "energy_above_that_mixture_meV_per_atom": 10}, "notes_on_the_results": {"notes": ["Through its 11 O, each La shares faces with 4 La, 0 to 3 Ni and 3 to 6 Fe, edges with 2 La, 0 to 1 Ni and 1 to 2 Fe, and corners with 10 La. Through its 6 O, Ni shares faces with 6 La, edges with 2 La, and corners with 6 Fe. Through their 6 O, Fe1 to Fe3 each share faces with 6 La, edges with 2 La, and corners with 6 Fe (Fe–O–Fe 154 to 160°). Through its 6 O, Fe4 shares faces with 6 La, edges with 2 La, and corners with 5 Ni and 1 Fe (Fe–O–Fe 154°). Through its 6 O, Fe5 shares faces with 6 La, edges with 2 La, and corners with 1 Ni and 5 Fe (Fe–O–Fe 154 to 160°).", "Occupations of the d shells' natural orbitals, out of 1 for each spin, with U = 2.5 eV on Fe and 2.4 eV on Ni: Ni, majority 1.00 × 3, 0.94, 0.90 and minority 0.99 × 3, 0.20, 0.17; Fe1, majority 1.00 × 3, 0.99, 0.98 and minority 0.28 × 2, 0.10, 0.09 × 2; Fe2, majority 1.00 × 3, 0.99, 0.98 and minority 0.28, 0.27, 0.10, 0.09 × 2; Fe3, majority 1.00 × 3, 0.98 × 2 and minority 0.28, 0.27, 0.10, 0.09 × 2. Other sites are left out.", "The electrons with a U may settle in several states, and this is the lowest that a search found in this cell.", "Its Fermi level lies about 0.9 eV below a gap of about 0.8 eV, with 2 holes between them for every 50 atoms.", "The crystal comes out as a metal with its U, which suits insulators: a U favours moments, and an order of charges or orbitals that would open a gap can be missed."]}, "run_times": {"relaxation_and_ground_state": ["The learned potential PET-OMat, first guess at the structure, which DFT may not use (50 atoms): 13 s on 4 vCPUs (AMD EPYC).", "r²SCAN+U single point, 85 runs: from 10 s (50 atoms, 20 k-points, spin-polarised, light settings) to 4.2 min (100 atoms, 80 k-points, spin-polarised) on 16 vCPUs, summing to 1.8 h.", "r²SCAN+U search for the lowest filling of the orbitals, 2 runs (50 atoms, 9 k-points, spin-polarised, light settings): 21 s to 3.4 min each on 16 vCPUs.", "r²SCAN+U relaxation, 3 runs (spin-polarised): from 72 s (50 atoms, 81 k-points, 6 steps) to 6.7 min (100 atoms, 49 k-points, 7 steps) on 16 vCPUs, summing to 9.2 min.", "r²SCAN+U single point with band energies, 2 runs (50 atoms, 160 k-points, spin-polarised): 6.2 min (bands at 38 k-points) and 9.8 min (bands at 128 k-points) on 16 vCPUs (Intel Xeon).", "Together these used 37 vCPU-hours."]}}